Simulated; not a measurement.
{"formula": "Ni2Pd8Ag", "space_group": "C2/m", "property": "magnetocrystalline anisotropy and orbital moments", "method": {"name": "r²SCAN with spin–orbit coupling, in the projected form, by second variation, summed by tetrahedra", "program": "dft", "known_error": "On 20 ferromagnetic metals in our tests, given their measured structures and orders, it had the measured easy direction for 16 and the anisotropy constant within a factor of two for 10, but another order can reverse its sign. r²SCAN has no unique form for spins that can tilt. On 60 random magnets with small cells, in the DFT code but with smearing, older PAW data and coarser k-meshes, the spin–orbit part in its multicollinear form, which we trust less, differed from the projected form's by a median of 21%, and had the other sign for 6. In the projected form, second variation came within 10% of self-consistent runs for 56 of the 58 of those that had both."}, "notes": ["The anisotropy field is 2K/M, the magnetic hardness is √(K/μ₀M²), and the bound on the energy product is for a coercivity as large as that field.", "The anisotropy is for 0 K, and includes the dipolar energy. We haven't tested the orbital moments against measurements.", "An element's sites are numbered as they come in the structure.", "The remaining notes are on the crystal's structure and ground state.", "r²SCAN can give a metal moments that are too large, or that the real one lacks, and can choose the wrong order."], "values": {"anisotropy_constant_MJ_per_m3": 0.45, "anisotropy_energy_meV_per_magnetic_atom": 0.23, "easy_axis": "[0.17 0 1]", "hard_axis": "[1 0 −0.23]", "direction_is_clear_of_the_k_point_error": true, "anisotropy_field_T": 3.5, "magnetic_hardness_parameter": 2.31, "bound_on_the_energy_product_kJ_per_m3": 21, "spin_magnetisation_T": 0.33, "orbital_moments_μB": {"spins along [0.17 0 1]": {"Ni": 0.077, "Pd1": 0.03, "Pd2": 0.033, "Pd3": 0.025, "Pd4": 0.035}, "spins along b": {"Ni": 0.073, "Pd1": 0.03, "Pd2": 0.031, "Pd3": 0.029, "Pd4": 0.03}}}, "structure": {"cell": {"a": 13.908, "b": 3.886, "c": 6.184, "beta": 106.86}, "sites": [["Ni", "4i", 0.2722, 0, 0.3592], ["Pd", "4i", 0.099, 0, 0.4661], ["Pd", "4i", 0.1838, 0, 0.9194], ["Pd", "4i", 0.3543, 0, 0.7941], ["Pd", "4i", 0.452, 0, 0.2747], ["Ag", "2a", 0, 0, 0]], "relaxed_in": "r²SCAN", "starting_structure": "a calculated one from the Alexandria database"}, "ground_state": {"method": "r²SCAN", "program": "dft", "energy_above_hull_meV_per_atom": 23, "magnetic_order": "ferromagnetic"}, "notes_on_the_results": {"notes": ["Spin–orbit coupling is added to the collinear state by second variation. In r²SCAN the spin moments within atomic spheres are Ni 1.24, Pd1 0.28, Pd2 0.28, Pd3 0.29, Pd4 0.25 μB.", "The easiest direction is [0.17 0 1]. Spins along b cost 0.225 meV per magnetic atom more, and along [1 0 −0.23], the hardest, 0.289. The barrier between the first two is K = 0.45 MJ/m³, to within about 0.14 from the k-points and how they are summed.", "In meV per magnetic atom, the energy along b less that along [0.17 0 1] is made of +0.087 from spin–orbit coupling in second variation with smearing, +0.141 from removing the smearing and −0.003 from the dipolar fields between the atoms (without a sample's shape). Half the change in each element's spin–orbit energy is Ni +0.013, Pd +0.048, Ag +0.009. That splits what two elements cause together equally between them, and would add up to the first part if second order were exact. The shares leave out what removing the smearing adds, so they are at best a rough guide to which element causes the anisotropy.", "Orbital moments are means over a site's atoms, projected on orthogonalised (Löwdin) atomic orbitals, in second variation, and positive where parallel to the atom's spin.", "The dipolar part is summed over the spin density of the run without spin–orbit coupling. It leaves out each atom's field on itself, taking an atom to be all the points that lie nearest to it.", "In its projected form, r²SCAN sees the spin density only along the direction that is being tested, so a tilt of the spins away from that direction has no exchange field.", "The finest k-mesh has 7,290 points. The directions' energies are summed on it by tetrahedra, which have no smearing but converge more slowly with the k-mesh. The density, the spin and orbital moments and the elements' shares have a Gaussian smearing of 0.1 eV. The PAW data and the cutoff, of 528 eV, are the defaults of the DFT code."]}, "run_times": {"this_property": ["r²SCAN single point (11 atoms, 270 k-points, spin-polarised): 48 s on 8 vCPUs (Intel Xeon).", "NumPy and SciPy, dipolar sum over the spin density: 6 s on 8 vCPUs (Intel Xeon).", "r²SCAN single point with force-theorem magnetic anisotropy, continued from the converged state, 2 runs (11 atoms, 270 k-points, spin-polarised): 6.4 min (2,160-point k-mesh for the non-self-consistent bands) and 14 min (7,290-point k-mesh for the non-self-consistent bands) on 8 vCPUs (Intel Xeon).", "Together these used 2.8 vCPU-hours."]}}